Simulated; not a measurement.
{"formula": "Ca2YW2O8(AsO4)", "space_group": "I4_1/a", "property": "Bader charges", "method": {"name": "r²SCAN, with Bader's analysis of the density", "program": "our DFT code", "known_error": "In our tests on over 100 crystals, our DFT code's and VASP's mean charges of an element differed by 0.01 e in the median, and by about 0.3 e at most, in perchlorates, where our DFT code's match a calculation with all the electrons."}, "notes": ["Sites are numbered by element in the order of the structure's list, and are given only where an element's atoms differ by 0.05 e or more.", "A Bader charge is not an oxidation state: in a salt it's usually smaller, and in an alloy it also counts how the atoms share the space.", "Our own script averages the atoms' charges, and gives any maximum of the density on a bond between two like atoms of a non-metal or metalloid to those atoms.", "The values leave out spin–orbit coupling.", "The remaining notes are on the crystal's structure and ground state.", "In a wide-gap oxide of Ti, V, Nb, Ta, Mo or W, the gap in r²SCAN is typically 0 to 15% below the measured edge of absorption, by our tests."], "structure": {"origin_choice": 2, "cell": {"a": 5.144, "c": 33.953}, "sites": [["Ca", "8e", 0, 0.25, 0.4591], ["Y", "4a", 0, 0.25, 0.125], ["W", "8e", 0, 0.25, 0.2978], ["As", "4b", 0, 0.25, 0.625], ["O", "16f", 0.1345, 0.0089, 0.2665], ["O", "16f", 0.1592, 0.474, 0.071], ["O", "16f", 0.1852, 0.0427, 0.5976]], "relaxed_in": "r²SCAN", "starting_structure": "a measured one from the Crystallography Open Database"}, "values": {"mean_charges_e": {"Ca": 1.67, "Y": 2.33, "W": 3.03, "As": 2.83, "O": -1.21}, "charges_of_unlike_sites_e": {"O1": -1.13, "O2": -1.21, "O3": -1.3}, "mean_basin_volumes_Å3": {"Ca": 11.6, "Y": 11.9, "W": 9.7, "As": 7.0, "O": 13.6}}, "ground_state": {"method": "r²SCAN", "program": "our DFT code", "energy_above_hull_meV_per_atom": 0, "magnetic_order": "none"}, "run_times": {"this_property": ["Our DFT code, r²SCAN single point with Bader charges (36 atoms, 100 k-points): 14 s on 16 vCPUs (AMD EPYC)."]}}